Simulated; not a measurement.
{"what": "the O 1s and Zn 2p XPS lines at a defect", "defect": "interstitial H", "place": "0.6 Å into the amorphous InGa₃Zn₂O₈ from interface 1, amorphous InGa₃Zn₂O₈ under amorphous Al₂O₃", "stack": "amorphous Al₂O₃ on amorphous InGa₃Zn₂O₈", "series": ["XPS lines: interstitial H in a stack of amorphous Al₂O₃ on amorphous InGa₃Zn₂O₈, by its depth at interface 1, amorphous InGa₃Zn₂O₈ under amorphous Al₂O₃"], "model": "The clean cell has 270 atoms and is 11.0 × 11.0 Å in the plane. It repeats 14 Å of amorphous InGa₃Zn₂O₈ and 11 Å of amorphous Al₂O₃, with no vacuum. The periodic stack has 14 Å of amorphous InGa₃Zn₂O₈ and 11 Å of amorphous Al₂O₃, with two abrupt interfaces and no hydrogen. Both glasses were melted and quenched together, with walls to keep their cations from mixing, on the learned potential NEP89, and then annealed on the learned potential PET-MAD, while a restraint kept the layers from polarising along the normal. This one was chosen from 8 that r²SCAN relaxed, by their energies, gaps, built-in fields and odd coordinations. It was quenched as InGaZnO₄, and Ga then replaced half of the In, evenly in depth and on the sites with fewer neighbours. r²SCAN aged it by keeping whichever of 1022 local disturbances lowered it, and relaxed its atoms and its period at a fixed area. The glass rearranged on that replacement, with atoms moving by up to 2.2 Å, so a site may have other neighbours than in the InGaZnO₄ stack. It is one model of many possible local structures.", "method": "XPS binding energies by ΔSCF in VASP 6.6.1, with plane waves to 420 eV and PAW potentials, in the screened hybrid HSE06, the meta-GGA r²SCAN and the GGA PBEsol, each self-consistent. A binding energy is the total energy with one core electron taken from one atom, less the ground state's, with the atoms held. The valence electrons relax about the hole. The hole is spherical and has no spin, and the other core electrons are frozen, so there are no multiplets, spin–orbit splittings, satellites or widths. The structures were relaxed beforehand in our DFT code's HSE06. The runs have the one k-point (¼, ¼, ¼). The electron leaves the cell, and the hole's periodic images are removed by this study's own solution of Komsa and Pasquarello's model, with the layers' calculated optical permittivities. That leaves a lone hole at its nearest interface, with the thick layer on each side going on for ever, and with any layer of under 8.5 Å between them as it is. No layer has free carriers. The defect has the lowest form that a search found near its site, from starts that were built by rule or proposed by learned potentials. It's named as it was built, and its bonds show what it became. Only a few of the added and near atoms have a hole. Most near ones were picked for a bond to an added atom or for the largest change of their potential in our DFT code, so they aren't typical. Each charge has the spin that a search for lower electronic states found in our DFT code, and keeps it with the hole. Of the charges that stayed at the defect, those given are up to three that HSE06 has lowest as the Fermi level crosses the upper half of the gap of amorphous InGa₃Zn₂O₈, with the one at its top, and the neutral one of a bare O vacancy. None under −4 was tried, and those over +4 only for some impurities and added protons. The defect's own images are removed by that model too, with static permittivities, and its cell is lined up with the clean stack at the far atoms. The PAW files are Al_GW, Ga_d, H, In_d, O and Zn. VASP's warning from BRMIX comes once, as a charged cell's run starts from neutral atoms' densities, and is harmless there. Where mixing didn't settle, a run went on by direct minimisation, and any error from FEXCP is that first try's.", "known_errors": "Against measurements, this study's HSE06 values (r²SCAN's at metals) were off on average by 0.32 eV (28.4%) in 55 shifts of atoms at interfaces or defects (with the right sign in 50 of the 51 of 0.3 eV or more), 0.33 eV (12.1%) in 16 shifts between layers (with the right sign in 16 of the 16 of 0.3 eV or more) and 0.42 eV (42% of a typical shift of 1 eV) in 38 lines counted from another element's or from a metal's Fermi level. Our marks are 25% with nine right signs in ten for each of the first two groups, and 0.5 eV for the third. By those, the first misses. Without GeO₂'s values, whose miss led us to change Ge's PAW file, the first group was 0.29 eV (26.6%) off, and the first misses. 49 more measured values have no calculated one. A measured peak's assignment to a bonding is itself often inferred, and some were measured on another shell, as Ga's and Ge's 3d. Of the shifts in the first two groups, O's 12 were 0.50 eV (32.1%) off. As a test of the frozen core, HSE06's shifts between gas molecules were set against all-electron ΔSCF in PySCF: O 1s was, on average over 15 shifts, 0.02 eV (1%) off; Zn 2p was, on average over 2 shifts, 0.07 eV (5%) too small. In r²SCAN, a cell of twice the area moved six shifts in three clean stacks by up to 0.04 eV (4% of a shift of 1 eV), and a 4 × 4 mesh of k-points by up to 0.01. A shift between two layers includes this model's interface dipole. Its error can only be judged from the band offsets, which have the functional's own error too. Over this study's defects the size checks average 0.02, 0.03 and 0.07 eV at charges 0, ±1 and ±2 (about 9, 3 and 6% of the initial-state changes), though far-reaching forms have none. At ±3 and ±4, where few have one, the correction for the defect's images averages 0.4 eV (25%). No higher charge has one, so those are the least sure. ", "conventions": "A shift is positive where the binding energy is higher, and counts from a layer's mean line in the clean stack: O 1s and Zn 2p from that of the amorphous InGa₃Zn₂O₈ and O 1s from that of the amorphous Al₂O₃. A mean line is that of the layer's regular inner atoms, with their mean initial state and the mean screening of up to three of them. A shift's initial-state part is that of the core's Kohn–Sham level in the ground state, and its final-state part is the rest, which comes from how the hole is screened. Where both layers have an element, each atom's shift counts from the layer in which it lies. No shift between the two layers is given, since this model's interface dipole is probably far from a real stack's. Each binding energy is calculated as a difference from the same line in a gas, and put on an absolute scale by the measured O 1s at 539.9 eV in H₂O (as given in Huang, J. Chem. Theory Comput., 20, 7990, 2024) and Zn 2p₃/₂ at 1029.1 eV in Zn (as given in J. Chem. Phys., 68, 696, 1978). A shift uses no measured value. The valence edge of amorphous InGa₃Zn₂O₈ is its bulk's, at the layer's middle in the clean stack, in each functional's own bands, and a crystal's includes spin–orbit coupling. Its distance from this cell's last filled level is our DFT code's, with r²SCAN's for PBEsol. A measurement from the Fermi level is higher by that level's height over the edge. An IAO charge is an atom's charge in our DFT code's intrinsic atomic orbitals, in HSE06, without the hole. Atoms keep their numbers in the clean stack. A depth counts from the plane that divides two layers, which an interface's own atoms can lie on either side of. Interface 1 is amorphous InGa₃Zn₂O₈ under amorphous Al₂O₃. Interface 2 is amorphous InGa₃Zn₂O₈ over amorphous Al₂O₃. Added atoms follow the last. A change is an atom's binding energy with the defect, less its own in the clean stack. Places in Å count from the defect's centre, with z across the layers. A size check is what a cell of twice the area, relaxed again, would add to a line's initial-state part, going by the potential at that atom in our DFT code's HSE06. The values don't include it.", "mean_lines_of_the_clean_stack": [{"line": "Zn 2p", "layer": "amorphous InGa₃Zn₂O₈", "inner_atoms": 12, "of_which_a_hole_counts_in_the_mean": 3, "shift_eV": "the zero", "Zn 2p₃/₂ binding energy from the valence edge of amorphous InGa₃Zn₂O₈, eV": {"HSE06": 1019.13, "r²SCAN": 1019.85, "PBEsol": 1019.98}, "standard_deviation_of_their_initial_state_shifts_in_PBEsol_eV": 0.38, "slope_of_the_layer's_initial_state_shifts_along_z_in_PBEsol_eV_per_nm": 0.11, "part of the line that is screening by the other layers, in the continuum model, eV": 0.04}, {"line": "O 1s", "layer": "amorphous InGa₃Zn₂O₈", "inner_atoms": 45, "of_which_a_hole_counts_in_the_mean": 3, "shift_eV": "the zero", "O 1s binding energy from the valence edge of amorphous InGa₃Zn₂O₈, eV": {"HSE06": 528.02, "r²SCAN": 528.86, "PBEsol": 529.22}, "standard_deviation_of_their_initial_state_shifts_in_PBEsol_eV": 0.39, "slope_of_the_layer's_initial_state_shifts_along_z_in_PBEsol_eV_per_nm": 0.11, "part of the line that is screening by the other layers, in the continuum model, eV": 0.03}, {"line": "O 1s", "layer": "amorphous Al₂O₃", "inner_atoms": 39, "of_which_a_hole_counts_in_the_mean": 3, "shift_eV": "the zero", "standard_deviation_of_their_initial_state_shifts_in_PBEsol_eV": 0.45, "slope_of_the_layer's_initial_state_shifts_along_z_in_PBEsol_eV_per_nm": -0.11, "part of the line that is screening by the other layers, in the continuum model, eV": -0.04}], "the_same_atoms_in_the_clean_stack": [{"atom": "O83", "place": "0.4 Å into the amorphous InGa₃Zn₂O₈ from interface 1", "bonds_angstrom": {"Al168": 1.736, "Ga8": 1.872, "Zn44": 1.968}, "bond_angles_degrees": [101, 117, 130], "iao_charge": -0.96, "O 1s shift, eV": {"HSE06": -0.22, "r²SCAN": -0.19, "PBEsol": -0.19}, "parts_of_PBEsol's_shift_eV": {"initial_state": -0.71, "final_state": 0.52}}, {"atom": "Zn44", "place": "1.4 Å into the amorphous InGa₃Zn₂O₈ from interface 1", "bonds_angstrom": {"O193": 1.916, "O74": 1.933, "O83": 1.968, "O253": 2.271}, "iao_charge": 1.52, "Zn 2p shift, eV": {"HSE06": 0.37, "r²SCAN": 0.35, "PBEsol": 0.34}, "parts_of_PBEsol's_shift_eV": {"initial_state": 0.24, "final_state": 0.1}}], "with_the_defect": [{"charge": "+1", "net_spin_moment_mu_B": 0, "Fermi levels at which our DFT code's HSE06 has it lowest of the charges that stayed at the defect, in eV over the valence edge of amorphous InGa₃Zn₂O₈ where that layer comes nearest, in a gap of 2.86 eV": [0.0, 2.86], "place": "0.9 Å into the amorphous InGa₃Zn₂O₈ from interface 1", "new_bonds_angstrom": {"Ga8–O130": 2.05, "O83–H271": 0.97}, "atoms_with_a_hole": [{"atom": "O83", "which": "bonded to the added H", "place": "0.3 Å into the amorphous InGa₃Zn₂O₈ from interface 1", "bonds_angstrom": {"H271": 0.969, "Al168": 1.811, "Ga8": 2.131, "Zn44": 2.218}, "iao_charge": -0.8, "O 1s shift, eV": {"HSE06": 1.98, "r²SCAN": 1.97, "PBEsol": 1.79}, "parts_of_PBEsol's_shift_eV": {"initial_state": 0.83, "final_state": 0.96}, "change_eV": {"HSE06": 2.2, "r²SCAN": 2.16, "PBEsol": 1.98}, "parts_of_PBEsol's_change_eV": {"initial_state": 1.53, "final_state": 0.45}, "size_check_eV": 0.02}, {"atom": "Zn44", "which": "2.3 Å from the defect's centre", "place": "1.5 Å into the amorphous InGa₃Zn₂O₈ from interface 1", "bonds_angstrom": {"O193": 1.882, "O74": 1.905, "O253": 2.102, "O83": 2.218}, "iao_charge": 1.52, "Zn 2p shift, eV": {"HSE06": 1.08, "r²SCAN": 1.02, "PBEsol": 0.95}, "parts_of_PBEsol's_shift_eV": {"initial_state": 0.82, "final_state": 0.13}, "change_eV": {"HSE06": 0.71, "r²SCAN": 0.67, "PBEsol": 0.61}, "parts_of_PBEsol's_change_eV": {"initial_state": 0.57, "final_state": 0.04}, "size_check_eV": 0.08}], "near_atoms_angstrom": {"H271": [0.0, 0.0, 0.0], "O83": [0.21, 0.75, 0.58], "O74": [1.07, -0.45, -1.48], "O119": [-1.0, -1.98, -0.05], "Al168": [0.44, 0.14, 2.27], "Zn44": [2.06, 0.93, -0.63], "Ga12": [0.55, -2.15, -1.19], "Ga8": [-0.68, 2.42, -0.4], "Zn53": [0.22, 0.64, -2.78], "O259": [1.78, -1.02, 2.03], "O117": [-2.35, 1.69, -0.28], "O253": [0.84, 2.41, -1.51], "Ga7": [-2.79, -1.22, -0.22], "O225": [-2.91, -0.31, 1.37], "O133": [-0.96, -0.66, 3.02], "O268": [1.9, -2.87, -0.12], "O61": [0.73, 1.69, 2.98]}, "PBEsol's initial-state changes of the near atoms' lines, with no hole, eV": {"O83 1s": 1.53, "O74 1s": 0.44, "O119 1s": 0.24, "Al168 2p": 0.48, "Zn44 2p": 0.57, "Ga12 2p": 0.28, "Ga8 2p": 0.41, "Zn53 2p": 0.26, "O259 1s": 0.22, "O117 1s": 0.18, "O253 1s": 0.43, "Ga7 2p": 0.15, "O225 1s": 0.17, "O133 1s": 0.23, "O268 1s": 0.23, "O61 1s": 0.21}}], "agreement_of_the_functionals_on_the_changes": {"margin": 0.1, "all methods": {"on_each_atom's_sign": {"agree": 2, "disagree": 0}, "on_each_pair's_order": {"agree": 1, "disagree": 0}}, "r²SCAN against HSE06": {"on_each_atom's_sign": {"agree": 2, "disagree": 0}, "on_each_pair's_order": {"agree": 1, "disagree": 0}, "mean_difference": -0.04, "mean_absolute_difference_as_percent_of_the_mean_size": 2.7, "mean_absolute_difference_in_changes_between_atoms_as_percent_of_their_mean_size": 0.0}, "PBEsol against HSE06": {"on_each_atom's_sign": {"agree": 2, "disagree": 0}, "on_each_pair's_order": {"agree": 1, "disagree": 0}, "mean_difference": -0.16, "mean_absolute_difference_as_percent_of_the_mean_size": 11.0, "mean_absolute_difference_in_changes_between_atoms_as_percent_of_their_mean_size": 8.1}}, "median minutes for one hole on 32 CPUs, with each functional starting from the last one's orbitals": {"PBEsol": 9.1, "r²SCAN": 5.9, "HSE06": 66.3}, "run_times": ["single points of the ground state in VASP, in PBEsol, then r²SCAN, then HSE06, 2 runs (270 to 271 atoms): 6,343 to 6,903 s each on 32 vCPUs (AMD EPYC).", "single points with a core hole in VASP, in PBEsol, then r²SCAN, then HSE06, 13 runs (270 to 271 atoms): 4,202 to 7,929 s each on 32 vCPUs (AMD EPYC, Intel Xeon)."]}